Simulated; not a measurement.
{"formula": "Ca4Au5Ge3", "space_group": "Cm", "property": "Bader charges", "method": {"name": "r²SCAN, with Bader's analysis of the density", "program": "our DFT code", "known_error": "In our tests on over 100 crystals, our DFT code's and VASP's mean charges of an element differed by 0.01 e in the median, and by about 0.3 e at most, in perchlorates, where our DFT code's match a calculation with all the electrons."}, "notes": ["Sites are numbered by element in the order of the structure's list, and are given only where an element's atoms differ by 0.05 e or more.", "A Bader charge is not an oxidation state: in a salt it's usually smaller, and in an alloy it also counts how the atoms share the space.", "Our own script averages the atoms' charges, and gives any maximum of the density on a bond between two like atoms of a non-metal or metalloid to those atoms.", "Electrons between the atoms, as in an electride, count as an atom's unless the density has a maximum there.", "The values leave out spin–orbit coupling."], "structure": {"cell": {"a": 10.682, "b": 4.525, "c": 10.648, "beta": 94.77}, "sites": [["Ca", "2a", 0, 0, 0], ["Ca", "2a", 0.2009, 0, 0.2829], ["Ca", "2a", 0.4941, 0, 0.4929], ["Ca", "2a", 0.7004, 0, 0.7884], ["Au", "2a", 0.1944, 0, 0.5786], ["Au", "2a", 0.4119, 0, 0.793], ["Au", "2a", 0.4931, 0, 0.1926], ["Au", "2a", 0.7163, 0, 0.0729], ["Au", "2a", 0.9043, 0, 0.3047], ["Ge", "2a", 0.2968, 0, 0.9984], ["Ge", "2a", 0.794, 0, 0.514], ["Ge", "2a", 0.9822, 0, 0.6939]], "relaxed_in": "r²SCAN", "starting_structure": "a calculated one from the Materials Project"}, "values": {"mean_charges_e": {"Ca": 1.43, "Au": -0.96, "Ge": -0.31}, "charges_of_unlike_sites_e": {"Au1": -1.03, "Au2": -1.03, "Au3": -0.92, "Au4": -0.97, "Au5": -0.87}, "mean_basin_volumes_Å3": {"Ca": 13.6, "Au": 27.3, "Ge": 21.9}}, "ground_state": {"method": "r²SCAN", "program": "our DFT code", "energy_above_hull_meV_per_atom": 2, "magnetic_order": "none"}, "run_times": {"this_property": ["Our DFT code, r²SCAN single point with Bader charges (12 atoms, 384 k-points): 26 s on 16 vCPUs (AMD EPYC)."]}}